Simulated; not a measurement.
{"formula": "YbRhIn5", "space_group": "P4/mmm", "property": "electric field gradients and quadrupole couplings", "method": {"name": "r²SCAN", "program": "dft", "known_error": "In our tests on 74 crystals, 83 quadrupole couplings of various elements lay typically 10% from the measured ones, and within 25% four times in five, though small ones can be far off."}, "notes": ["The gradients are for atoms at rest. Vzz is the tensor's principal value of largest size. A coupling is the size of eQVzz/h, for the isotope's tabulated quadrupole moment Q (Stone, IAEA, INDC(NDS)-0833, 2021). A site's number counts its element's sites in the structure's order.", "Spin–orbit coupling is left out, which can move the gradients at and beside Yb and In. In our tests it moved some heavy elements' by next to nothing, and Bi's in Bi₂Se₃ by over half.", "The remaining notes are on the crystal's structure and ground state.", "r²SCAN binds trivalent Yb too weakly, by about 0.6 eV for each Yb atom beyond its usual error, and divalent YbCl₂ by 0.4, in our tests against measurement. It also puts Yb's filled 4f levels too high, which narrows the gap of a compound of divalent Yb or closes it."], "caution": "Some of these results are doubtful; see the notes after them.", "structure": {"cell": {"a": 4.619, "c": 7.457}, "sites": [["Yb", "1a", 0, 0, 0], ["Rh", "1b", 0, 0, 0.5], ["In", "1c", 0.5, 0.5, 0], ["In", "4i", 0, 0.5, 0.3003]], "relaxed_in": "r²SCAN", "starting_structure": "a measured one from the Crystallography Open Database"}, "values": {"sites": {"Yb": {"Vzz_1e21_V_per_m2": null}, "Rh": {"Vzz_1e21_V_per_m2": -0.83, "asymmetry": 0.0}, "In1": {"Vzz_1e21_V_per_m2": 6.98, "asymmetry": 0.0, "Vzz_axis": "along c", "isotope": "115In", "quadrupole_coupling_size_MHz": 130, "highest_NQR_line_MHz": 21.7}, "In2": {"Vzz_1e21_V_per_m2": 18.7, "asymmetry": 0.44, "Vzz_axis": "at right angles to c", "isotope": "115In", "quadrupole_coupling_size_MHz": 349, "highest_NQR_line_MHz": 57.3}}}, "ground_state": {"method": "r²SCAN", "program": "dft", "energy_above_hull_meV_per_atom": 0, "magnetic_order": "none"}, "notes_on_the_results": {"notes": ["In 10²¹ V/m², Vzz comes out as −0.67 (asymmetry 0.00) at Yb. That isn't given as a value, since the f shell may be partly filled, and this calculation can't be relied on for which of its orbitals are filled.", "By Löwdin's projections, In1's p orbital along the axis of Vzz holds 0.61 electrons, and the two across it 0.70 each on average; In2's p orbital along the axis of Vzz holds 0.49 electrons, and the two across it 0.71 each on average. These counts move charge from anions to cations, so they compare only between sites with like neighbours, and to about 0.03 electron. In our tests such counts followed large changes of a gradient, but not always those of about 10%.", "At Rh, a coarser mesh of k-points may change the gradient by up to a quarter, or by 0.04 × 10²¹ V/m² where it is small.", "The remaining notes are on the crystal's structure and ground state.", "Spin–orbit coupling takes the ground state's density of states at the Fermi level from 0.37 to 0.51 per eV per atom."]}, "run_times": {"this_property": ["r²SCAN single point with electric field gradients (7 atoms, 2,592 k-points): 13 s on 16 vCPUs (AMD EPYC).", "r²SCAN single point with electric field gradients (7 atoms, 1,210 k-points): 25 s on 4 vCPUs (AMD EPYC).", "r²SCAN single point (7 atoms, 576 k-points): 69 s on 4 vCPUs (Intel Xeon).", "Together these used 9.7 vCPU-minutes."]}}